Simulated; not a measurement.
{"formula": "FeSbF4", "space_group": "C2/m", "property": "altermagnetism and spin splitting", "method": {"name": "r²SCAN+U (U = 2.5 eV on Fe)", "program": "dft", "known_error": "Its classing of a given order agreed with a second analysis for all 137 antiferromagnets in our tests, so it is as sure as the calculated order and structure."}, "notes": ["In the calculated order, spins are opposed in all of the Fe–Fe pairs at 3.24 Å and in none at 4.57 Å. The real crystal's pattern can be another.", "The values leave out spin–orbit coupling.", "The remaining notes are on the crystal's structure and ground state.", "In our tests on five chlorides and bromides, the gap in r²SCAN with a U was up to 1.5 eV too narrow. We have tested no fluoride, whose gap may be several eV too narrow.", "r²SCAN+U can choose the wrong magnetic order, or give one to a crystal that really has none."], "caution": "The crystal's structure or ground state is in some doubt; see the notes after the results.", "structure": {"cell": {"a": 14.043, "b": 4.568, "c": 7.25, "beta": 118.93}, "sites": [["Fe", "4i", 0.1068, 0, 0.2314], ["Sb", "4i", 0.2135, 0, 0.84], ["F", "4i", 0.0529, 0, 0.8972], ["F", "4i", 0.1141, 0, 0.5207], ["F", "4i", 0.2573, 0, 0.3095], ["F", "4i", 0.353, 0, 0.8096]], "relaxed_in": "r²SCAN+U (U = 2.5 eV on Fe)", "starting_structure": "a calculated one from the Alexandria database"}, "values": {"is_altermagnet": false, "largest_spin_moment_within_a_sphere_μB": 3.34}, "ground_state": {"method": "r²SCAN+U", "program": "dft", "energy_above_hull_meV_per_atom": 281, "magnetic_order": "antiferromagnetic"}, "notes_on_the_results": {"notes": ["It isn't an altermagnet, since an inversion takes one spin's atoms to the other's, which makes the two spins' bands the same at every k-point. None of the orders that were searched is one.", "The remaining notes are on the crystal's structure and ground state.", "The crystal's relaxation moved far from the starting structure."]}}